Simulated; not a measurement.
{"formula": "SrLaAgSi3", "space_group": "Fmmm", "property": "electron–phonon coupling and superconductivity", "method": {"name": "Harmonic phonons and their coupling to the electrons by linear response in r²SCAN, without spin–orbit coupling, and then the isotropic Eliashberg equations, with an assumed μ* of 0.13, the conventional value (arXiv:cond-mat/9604124), which we take at the phonons' root mean square energy", "program": "dft", "known_error": "In our tests on 39 superconductors it gave 0.3 to 5.5 times the measured transition temperature, and typically 1.3 times, on 20 its λ was typically 1.5 times the value inferred from experiment, and a few metals that hardly superconduct, or don't, got transitions of up to 12 K."}, "notes": ["The mesh of phonons stands for a supercell 15 Å wide. The electrons' smearing of 0.4 eV, with which the phonons were calculated, can hide a weak charge-density wave. For the sums over the Fermi surface, the phonons and their coupling were interpolated onto a much denser mesh.", "Our own script gets the gap at 0 K, which is Δ and not 2Δ, from the isotropic transition by Mitrović's fit, the coherence length from that gap, and the penetration depth from λ and the plasma energy, as means over directions for a crystal without defects."], "values": {"electron_phonon_coupling_lambda": 0.57, "lambda_by_the_element_that_moves": {"Sr": 0.09, "La": 0.1, "Ag": 0.08, "Si": 0.3}, "three_lowest_branches_share_of_lambda_percent": 6, "most_strongly_coupled_share_of_the_zone_that_gives_half_of_lambda_percent": 42, "superconducting_temperature_K": 2.3, "superconducting_temperature_at_other_mu_star_K": {"0.10": 3.5, "0.16": 1.4}, "superconducting_temperature_anisotropic_K": 2.9, "superconducting_temperature_by_mcmillans_formula_K": 2.6, "superconducting_temperature_by_allen_and_dynes_formula_K": 2.6, "superconducting_gap_meV": 0.36, "gap_spread_percent": 52, "london_penetration_depth_nm": 86, "coherence_length_nm": 150, "sommerfeld_coefficient_with_phonon_enhancement_mJ_per_K2_per_mol_of_formula_units": 11, "states_of_both_spins_at_fermi_level_per_eV_per_atom": 0.48, "plasma_energy_eV": 2.9, "root_mean_square_fermi_speed_1e6_m_per_s": 0.39, "coupling_weighted_logarithmic_mean_phonon_energy_meV": 16, "coupling_weighted_root_mean_square_phonon_energy_meV": 20, "lambda_times_mean_square_phonon_energy_meV2": 230, "phonon_energy_below_which_half_of_lambda_lies_meV": 14, "highest_phonon_energy_meV": 55}, "structure": {"cell": {"a": 8.408, "b": 9.014, "c": 14.655}, "sites": [["Sr", "8f", 0.25, 0.25, 0.25], ["La", "8h", 0, 0.2425, 0], ["Ag", "8i", 0, 0, 0.3319], ["Si", "8i", 0, 0, 0.1602], ["Si", "16n", 0.2459, 0, 0.0801]], "relaxed_in": "r²SCAN", "starting_structure": "a calculated one from the Open Quantum Materials Database"}, "ground_state": {"method": "r²SCAN", "program": "dft", "energy_above_hull_meV_per_atom": 1, "magnetic_order": "none"}, "notes_on_the_results": {"notes": ["The anisotropic transition temperature is from equations that let the gap vary over the Fermi surface, and follow the density of states away from the Fermi level. At a quarter of that temperature, the middle 90% of the states at the Fermi level have gaps of 0.31 to 0.53 meV, a spread of 52% of their mean.", "With an eighth of the points on the mesh for the Fermi surface, λ comes out within 1%, and the transition within 0.1 K. The full mesh's density of states is within 3% of the converged one. The phonons' own mesh wasn't refined. The phonons were calculated directly at none of the wavevectors that would double the primitive cell, so an instability there could be missed."]}, "run_times": {"this_property": ["r²SCAN single point (12 atoms, 32 k-points): 12 s on 4 vCPUs (Intel Xeon).", "r²SCAN single point (12 atoms, 360 k-points): 13 s on 16 vCPUs (Intel Xeon).", "r²SCAN relaxation (12 atoms, 147 k-points, 3 steps): 8 s on 16 vCPUs (Intel Xeon).", "r²SCAN DFPT electron–phonon coupling with its ground state, Boltzmann resistivity and Eliashberg equations (12 atoms, 72 k-points, 9-point q-mesh, 1,944-point fine k- and q-mesh): 2.7 h on 60 vCPUs (Intel Xeon).", "Together these used 161 vCPU-hours."]}}